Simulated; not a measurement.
{"material": "amorphous ZrO₂", "defect": "Ca in place of Zr", "method": "These results are calculated by density functional theory, in the hybrid HSE06 unless a key names another functional. The film is modelled by 6 periodic cells, with no surface, which were chosen from 12 for a low energy and a wide gap. First the learned potential PET-MAD-S 1.6 quenched them from the melt at about 70 K/ps, with springs to keep hot anions from pairing. r²SCAN then aged each by keeping whichever of over 100 local disturbances lowered it, and r²SCAN+rVV10 relaxed it to zero stress. Plain r²SCAN then relaxed its atoms once more. Each site is a random Zr atom of a cell. The film only relaxes about the defect, and isn't melted or annealed with it, so an impurity that was there during growth may be bonded otherwise. Our plane-wave PAW DFT code relaxed each charge at fixed volume and spin, first in r²SCAN (500 eV) from distorted starts and from the neighbouring charges' structures, and then in HSE06 (450 eV) from the best of those, at Γ. Spin–orbit coupling and zero-point motion are left out. Charged cells have Kumagai and Oba's correction, and vertical levels that of Gake et al., both in our own code, with the film's dielectric constants from perturbation theory in r²SCAN, at Γ in one to three of its cells.", "known_error": "In our tests, mostly on vacancies, H and main-group guests in oxides and nitrides, a site's thermodynamic level in HSE06 moved by 0.05 eV in VASP at the same structures (root mean square), by 0.2 in a cell four times as large, and by 0.2 with 60% more starts, which moved a mean of six sites by 0.1. Most hardly moved, and a few by 1 eV or more. Those starts moved HSE06's vertical levels by 0.4 eV, and formation energies in both HSE06 and r²SCAN by 0.2, apart from two sites in Si₃N₄. Where we compared them, HSE06's gaps of such cells lay from about 1.5 eV under measured ones (SiO₂ and AlN) to about 1 over (Nb₂O₅), so whether a level near an edge is in a real film's gap isn't settled.", "check_against_measurements": "In HSE06, eleven vertical levels in amorphous oxides were 0.9 eV from measured absorption, photoemission and detrapping energies (root mean square), which misses our bar of 0.6, though an absorption also has the attraction that these leave out. The error in a change was 1.2 eV, against 2.1 for predicting none. HSE06's thermodynamic levels in two silicate glasses failed against redox potentials in melts: under 80% of pairs were in order, and changes were worse than predicting none. A melt compensates each charge and these cells don't, and the errors follow the defect's charge, by about 1 eV for each unit.", "definitions": "A level is the Fermi level at which two relaxed charges are equal in energy, whatever barrier lies between them. A vertical level keeps the atoms of its first charge, and has no attraction between electron and hole. Each method's edges are its own highest filled and lowest empty levels of the same cell with nothing added. They can be tail states, and they and the film's own traps can lie on the miscoordinated atoms that a fast quench leaves. U is the level at which a charge gains an electron less that at which it loses one. It is given only at sites where every carrier is on or beside the defect, and the spin on the Ca changes in both steps with no bond between anions made or broken, so its mean needn't be the difference of the mean levels. A carrier counts as spread if under about half of it lies in a sphere of 15 atoms' volume. So small a cell can't hold a shallow, hydrogen-like state. A state with no unpaired electron is spin-restricted. Each method has its own state of each charge, which is the lowest that it found, except that one with a spread carrier has to be 0.7 eV lower to count, and one with a carrier trapped elsewhere 0.5 eV. Charges that weren't tried can be lower, as the film itself can trap further carriers. A bond is any contact within 0.45 Å of the covalent radii's sum that no third atom bridges at over 80°. Formation energies have the Fermi level at the method's own valence edge, and exchange atoms with fcc Ca and ω-Zr. They leave out what the glass itself gained, where undoing the defect shows a gain. If the Ca held all the change, its formal valence would be the charge plus 4. An atom's spin or share is that in its Voronoi cell.", "charges_tried": ["0", "−1", "−2"], "site": "2 of 6", "place_angstrom": [9.41, 3.56, 3.41], "bonds_of_the_Zr_that_was_there_in_r2scan": "O at 2.01, O at 2.05, O at 2.11, O at 2.15, O at 2.27, O at 2.27, O at 2.36 Å", "the_host_cells_atoms_by_number_of_bonds_in_r2scan": {"O": {"2": 3, "3": 43, "4": 26}, "Zr": {"5": 1, "6": 15, "7": 16, "8": 4}}, "structure_before_relaxing_made_from_the_r2scan_host": {"lattice_angstrom": [[10.861, 0.151, -0.11], [0.15, 10.76, 0.045], [-0.113, 0.045, 11.464]], "positions_angstrom": {"O1": [0.73, 4.31, 7.29], "O2": [6.19, 6.11, 2.67], "O3": [8.78, 1.59, 7.95], "O4": [4.35, 8.71, 2.46], "O5": [4.2, 3.57, 3.59], "O6": [9.13, 3.8, 9.23], "O7": [7.6, 9.47, 9.8], "O8": [1.07, 7.69, 3.89], "O9": [5.86, 8.81, 6.15], "O10": [7.68, 1.45, 10.52], "O11": [7.83, 4.8, 4.19], "O12": [6.76, 4.52, 10.33], "O13": [4.13, 9.44, 11.27], "O14": [4.54, 1.29, 11.32], "O15": [1.92, 7.58, 10.97], "O16": [0.41, 2.26, 9.18], "O17": [2.06, 2.89, 0.31], "O18": [6.11, 3.83, 1.19], "O19": [1.89, 5.22, 5.14], "O20": [6.24, 3.5, 5.52], "O21": [0.19, 0.56, 0.43], "O22": [4.6, 7.07, 7.99], "O23": [7.41, 7.14, 4.8], "O24": [0.77, 10.2, 3.79], "O25": [3.66, 10.44, 4.67], "O26": [0.07, 10.2, 6.84], "O27": [3.08, 10.4, 7.68], "O28": [3.69, 4.33, 6.91], "O29": [3.76, 1.9, 5.94], "O30": [10.2, -0.07, 9.42], "O31": [2.92, 2.02, 8.66], "O32": [1.68, 2.32, 4.25], "O33": [6.6, 6.89, 9.81], "O34": [0.8, 1.76, 6.66], "O35": [5.22, 6.02, 5.3], "O36": [10.17, 5.62, 4.28], "O37": [10.24, 1.79, 2.98], "O38": [8.07, 9.63, 7.39], "O39": [2.84, 6.3, 2.16], "O40": [9.06, 10.29, 1.9], "O41": [8.75, 6.04, 10.92], "O42": [6.71, 9.46, 3.83], "O43": [2.85, 5.44, 9.22], "O44": [2.15, 10.86, 10.16], "O45": [7.63, 2.49, 3.04], "O46": [9.8, 7.99, 6.16], "O47": [0.65, 5.04, 10.47], "O48": [8.58, 4.92, 1.79], "O49": [0.96, 8.74, 9.03], "O50": [7.55, 6.92, 7.42], "O51": [1.6, 6.89, 7.17], "O52": [6.26, 4.65, 7.89], "O53": [5.37, 1.07, 2.92], "O54": [9.03, 4.99, 6.86], "O55": [10.57, 6.73, 1.85], "O56": [10.1, 6.87, 8.51], "O57": [10.09, 3.06, 0.39], "O58": [6.09, 0.96, 6.67], "O59": [9.24, 8.35, 3.64], "O60": [0.41, 4.04, 2.4], "O61": [6.71, 10.44, 1.16], "O62": [7.72, 7.58, 1.28], "O63": [10.16, 8.82, 0.2], "O64": [8.83, 10.87, 4.72], "O65": [4.8, 6.33, 11.43], "O66": [9.67, 2.81, 5.3], "O67": [4.3, 3.73, 10.22], "O68": [3.55, 7.81, 4.91], "O69": [1.77, 8.99, 1.58], "O70": [2.76, 0.76, 2.15], "O71": [5.67, 1.89, 8.96], "O72": [5.43, 10.08, 8.53], "Zr73": [6.92, 5.76, 0.53], "Zr74": [5.48, 7.71, 4.08], "Zr75": [2.1, 3.29, 6.04], "Zr76": [3.45, 6.35, 6.39], "Zr77": [9.7, 1.86, 10.3], "Zr78": [2.2, 3.52, 9.95], "Zr79": [5.98, 2.73, 10.94], "Zr80": [10.01, 8.99, 7.95], "Zr81": [4.66, 10.47, 6.44], "Zr82": [8.51, 6.56, 3.11], "Zr83": [-0.11, 6.03, 6.3], "Zr84": [7.44, 0.43, 2.96], "Zr85": [0.94, 1.93, 1.68], "Zr86": [8.24, 5.58, 8.99], "Zr87": [4.92, 5.52, 9.45], "Zr88": [8.14, 9.26, 0.3], "Zr89": [8.09, 9.03, 5.37], "Zr90": [4.7, 10.61, 1.38], "Zr91": [6.38, 8.25, 8.31], "Zr92": [7.22, 0.53, 8.55], "Zr93": [1.25, 6.65, 9.27], "Zr94": [5.25, 2.88, 7.09], "Zr95": [7.05, 5.39, 6.02], "Zr96": [2.51, 9.1, 3.61], "Zr97": [10.63, 8.91, 2.32], "Zr98": [10.33, 5.08, 0.46], "Zr99": [10.6, 0.93, 4.9], "Zr100": [3.9, 0.38, 9.58], "Zr101": [9.94, 3.18, 7.4], "Zr102": [0.9, 9.53, 11.03], "Zr103": [3.56, 7.54, 0.77], "Zr104": [1.12, 0.43, 8.23], "Zr105": [6.09, 3.96, 3.24], "Zr106": [1.28, 5.77, 3.23], "Zr107": [3.61, 1.68, 3.81], "Ca108": [9.41, 3.56, 3.41]}}, "gap_in_hse06_ev": 5.35, "gap_in_r2scan_ev": 4.2, "levels": [{"charges": "0/−1", "above_valence_edge_in_hse06_ev": 2.26, "below_conduction_edge_in_hse06_ev": 3.08, "above_valence_edge_in_r2scan_ev": 1.3, "notes_on_hse06": ["Here the spin changes on the atoms beside the Ca, and hardly on the Ca itself."]}, {"charges": "−1/−2", "above_valence_edge_in_hse06_ev": 1.32, "below_conduction_edge_in_hse06_ev": 4.03, "above_valence_edge_in_r2scan_ev": 0.65, "notes_on_hse06": ["Here the spin changes on the atoms beside the Ca, and hardly on the Ca itself."]}, {"charges": "0/−2", "above_valence_edge_in_hse06_ev": 1.79, "below_conduction_edge_in_hse06_ev": 3.56, "above_valence_edge_in_r2scan_ev": 0.97}], "vertical_levels": [{"from_charge": "−1", "to_charge": "−2", "above_valence_edge_in_hse06_ev": 2.94, "below_conduction_edge_in_hse06_ev": 2.4}], "states_in_hse06": [{"charge": "0", "unpaired_electrons": 0, "carriers": "on or beside the defect", "lowest_of_the_charges_tried_at_fermi_levels": "below 1.79 eV", "formation_energy_in_r2scan_ev": 5.42, "bonds_of_the_added_Ca": "O at 2.23, O at 2.24, O at 2.32, O at 2.42, O at 2.50, O at 2.51, O at 2.55 Å", "new_bonds_between_anions": ["O32–O37 at 1.44 Å"], "other_minima": [{"uncorrected_energy_over_this_in_hse06_ev": 0.08, "unpaired_electrons": 0}, {"uncorrected_energy_over_this_in_hse06_ev": 1.02, "unpaired_electrons": 2, "carriers": "some trapped elsewhere in the film"}], "unpaired_electrons_tried_in_either_method": [0, 2], "starts": {"HSE06": 3, "r²SCAN": 18}, "largest_force_ev_per_angstrom": 0.027, "relaxed_positions_of_atoms_that_moved_over_0.15_angstrom": {"O5": [4.39, 3.49, 3.48], "O7": [8.0, 9.35, 9.66], "O17": [2.26, 2.87, 0.15], "O19": [2.05, 5.22, 5.15], "O24": [0.64, 10.13, 3.87], "O25": [3.52, 10.51, 4.72], "O26": [-0.03, 10.22, 7.03], "O32": [1.73, 2.71, 4.09], "O34": [0.94, 1.7, 6.59], "O36": [10.27, 5.7, 4.37], "O37": [11.49, 2.05, 3.56], "O45": [7.62, 2.28, 2.98], "O53": [5.33, 0.87, 2.98], "O60": [0.64, 4.13, 2.17], "O66": [9.57, 2.48, 5.49], "O72": [5.52, 10.05, 8.7], "Zr80": [9.81, 8.99, 8.21], "Zr85": [1.09, 2.09, 1.46], "Zr99": [10.49, 0.69, 5.17], "Zr105": [6.3, 3.86, 3.16], "Ca108": [9.53, 3.48, 3.49]}}, {"charge": "−1", "unpaired_electrons": 1, "carriers": "on or beside the defect", "formation_energy_in_r2scan_ev": 6.72, "correction_included_in_hse06_ev": 0.16, "bonds_of_the_added_Ca": "O at 2.23, O at 2.23, O at 2.25, O at 2.33, O at 2.47, O at 2.49, O at 2.56 Å", "atoms_with_most_spin": [{"atom": "O37", "spin": 0.73, "from_the_added_atom_angstrom": 2.2, "bonds": "Zr at 2.14, Zr at 2.22, Ca at 2.23 Å"}, {"atom": "O32", "spin": 0.23, "from_the_added_atom_angstrom": 3.3, "bonds": "Zr at 2.05, Zr at 2.10, Zr at 2.78 Å"}], "other_minima": [{"uncorrected_energy_over_this_in_hse06_ev": -0.17, "unpaired_electrons": 1, "carriers": "some trapped elsewhere in the film"}, {"uncorrected_energy_over_this_in_hse06_ev": 0.28, "unpaired_electrons": 1}], "unpaired_electrons_tried_in_either_method": [1], "starts": {"HSE06": 4, "r²SCAN": 12}, "largest_force_ev_per_angstrom": 0.036, "relaxed_positions_of_atoms_that_moved_over_0.15_angstrom": {"O5": [4.38, 3.47, 3.5], "O7": [7.98, 9.37, 9.68], "O17": [2.23, 2.89, 0.16], "O24": [0.71, 10.05, 3.97], "O26": [-0.05, 10.22, 7.02], "O32": [1.78, 2.61, 4.14], "O34": [0.92, 1.68, 6.62], "O37": [10.82, 1.75, 3.17], "O45": [7.57, 2.3, 2.98], "O53": [5.31, 0.87, 2.98], "O60": [0.63, 4.13, 2.17], "O66": [9.58, 2.52, 5.5], "O72": [5.5, 10.06, 8.69], "Zr80": [9.83, 8.99, 8.19], "Zr85": [1.06, 2.08, 1.51], "Zr99": [10.49, 0.74, 5.12], "Zr105": [6.27, 3.87, 3.17]}}, {"charge": "−2", "unpaired_electrons": 0, "lowest_of_the_charges_tried_at_fermi_levels": "above 1.79 eV", "formation_energy_in_r2scan_ev": 7.37, "correction_included_in_hse06_ev": 0.47, "bonds_of_the_added_Ca": "O at 2.16, O at 2.24, O at 2.25, O at 2.34, O at 2.47, O at 2.48, O at 2.50 Å", "unpaired_electrons_tried_in_either_method": [0], "starts": {"HSE06": 2, "r²SCAN": 9}, "largest_force_ev_per_angstrom": 0.04, "relaxed_positions_of_atoms_that_moved_over_0.15_angstrom": {"O5": [4.4, 3.47, 3.5], "O24": [0.74, 10.05, 3.91], "O32": [1.87, 2.65, 4.24], "O37": [10.56, 1.68, 3.06], "O45": [7.51, 2.32, 2.96], "O53": [5.29, 0.85, 2.97], "O60": [0.58, 4.1, 2.2], "O66": [9.54, 2.57, 5.47], "Zr105": [6.25, 3.91, 3.15]}}]}